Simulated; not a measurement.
{"formula": "Sr2MgAg3", "space_group": "Fmmm", "property": "relaxed structure and formation energy", "method": {"name": "r²SCAN", "program": "dft", "known_error": "On alloys and other crystals with few anions or none in our tests, it missed measured formation enthalpies by 0.05 eV per atom and volumes by 1.5% on average. Its competing phases and elements may have used any of our builds. Put on one zero, their energies agreed within 0.13 meV per atom in nine of ten, but about one magnetic run in fifty ended in another state."}, "notes": ["A learned potential took the relaxation's first steps, and DFT finished it. No distortion of lower symmetry was looked for, except any that an order of spins or orbitals brings, so the crystal may be unstable against one.", "The hull is built from a list of measured and predicted phases of these elements, in the same method. Most of those were relaxed by a learned potential and then loosely by DFT, which in a few left the potential's cell as it was.", "In our tests the cohesive energies of 22 transition metals missed by 0.4 eV per atom on average, and a compound carries its elements' errors in proportion.", "The states at the Fermi level are averaged over about 0.1 eV.", "A label such as Sr1 counts that element's sites, in the structure's order.", "The formation energy is relative to fcc Sr (ferromagnetic in r²SCAN, unlike the real metal; the moments lower that metal by about 8 meV per Sr atom), hcp Mg and fcc Ag.", "Our list of phases has no other structure of this formula, so none was compared."], "structure": {"cell": {"a": 8.451, "b": 9.63, "c": 16.517}, "sites": [["Sr", "8f", 0.25, 0.25, 0.25], ["Sr", "8g", 0.243, 0, 0], ["Mg", "8i", 0, 0, 0.3334], ["Ag", "8i", 0, 0, 0.1675], ["Ag", "16m", 0, 0.247, 0.4157]], "relaxed_in": "r²SCAN", "before_relaxation": {"source": "a calculated one from the Alexandria database", "space_group": "Fmmm", "cell": {"a": 8.383, "b": 9.671, "c": 16.819}, "sites": [["Sr", "8f", 0.25, 0.25, 0.25], ["Sr", "8g", 0.243, 0, 0], ["Mg", "8i", 0, 0, 0.3336], ["Ag", "8i", 0, 0, 0.1693], ["Ag", "16m", 0, 0.2461, 0.4159]]}}, "values": {"formation_energy_eV_per_atom": -0.201, "energy_above_hull_meV_per_atom": 62, "cohesive_energy_eV_per_atom": 2.52, "band_gap_eV": 0.0, "states_at_fermi_level_per_eV_per_atom": 0.53, "unenhanced_sommerfeld_coefficient_mJ_per_K2_per_mol_of_atoms": 1.24, "density_g_per_cm3": 5.17, "volume_Å3_per_atom": 28.0, "magnetic_order": "none", "dimensions_of_bonding": 3, "is_polar": false, "nearest_neighbours_Å": {"Mg–Ag": 2.74, "Sr–Ag": 3.45}, "neighbours": {"Sr1": "8 Ag (4 at 3.46 and 4 at 3.48 Å) and 4 Mg at 3.49 Å", "Sr2": "10 Ag (2 at 3.45, 4 at 3.48 and 4 at 3.51 Å) and 2 Mg at 3.51 Å", "Mg": "3 Ag at 2.74 Å and 6 Sr (4 at 3.49 and 2 at 3.51 Å)", "Ag1": "1 Mg at 2.74 Å, 2 Ag at 2.80 Å and 6 Sr (2 at 3.45 and 4 at 3.48 Å)", "Ag2": "1 Mg at 2.74 Å, 2 Ag at 2.78 and 2.80 Å and 6 Sr (2 at 3.46, 2 at 3.48 and 2 at 3.51 Å)"}, "lowest_mixture_of_other_formulas": [{"formula": "SrAg", "space_group": "Pnma", "share_of_atoms": 0.667, "formation_energy_eV_per_atom": -0.289, "structure_is_from": "the Materials Project"}, {"formula": "MgAg", "space_group": "Pm-3m", "share_of_atoms": 0.333, "formation_energy_eV_per_atom": -0.211, "structure_is_from": "the Materials Project"}], "energy_above_that_mixture_meV_per_atom": 62}, "notes_on_the_results": {"notes": ["No lower state came from starting with parallel spins."]}, "run_times": {"relaxation_and_ground_state": ["The learned potential PET-MAD, first guess at the structure, which DFT may not use (12 atoms): 14 s on 4 vCPUs (AMD EPYC).", "r²SCAN single point, 3 runs (12 atoms): from 18 s (135 k-points, light settings) to 35 s (252 k-points) on 4 vCPUs (Intel Xeon), summing to 76 s.", "r²SCAN single point, 2 runs (12 atoms, 135 k-points, spin-polarised, light settings): 10 to 17 s each on 16 vCPUs (Intel Xeon).", "r²SCAN relaxation, 2 runs (12 atoms): 20 s (128 k-points, 6 steps) and 29 s (252 k-points, 5 steps) on 16 vCPUs (Intel Xeon).", "r²SCAN single point with band energies (12 atoms, 128 k-points, bands at 110 k-points): 16 s on 16 vCPUs (AMD EPYC).", "Together these used 31 vCPU-minutes."]}}